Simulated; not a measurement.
{"formula": "MgAl2SiN4", "space_group": "I-42m", "property": "vacancy", "of": {"defect": "N vacancy", "charge": 0}, "method": {"name": "r²SCAN supercell, relaxed in a fixed cell", "program": "dft", "known_error": "In 25 pure metals the vacancy's energy was 0.3 eV from the measured one on average and up to 1.1 eV off, and five vacancies other than O's in compounds with a gap were 0.2 to 1.1 eV too low; no alloy or metallic compound was checked, and of magnetic compounds only two oxides, whose O vacancies were 0.3 and 0.9 eV too high."}, "notes": ["It is in a supercell of 96 atoms that repeats every 10.4 Å.", "In the compound the chemical potential of N is at most its element's, and wherever it is lower, the vacancy costs less by as much.", "Only the neutral defect was calculated, though in a crystal with a gap a charged one may cost less.", "The remaining notes are on the crystal's structure and ground state.", "The gap in r²SCAN is typically 20 to 30% too narrow, by our tests."], "structure": {"cell": {"a": 4.466, "c": 8.417}, "sites": [["Mg", "2a", 0, 0, 0], ["Al", "4d", 0, 0.5, 0.25], ["Si", "2b", 0, 0, 0.5], ["N", "8i", 0.2211, 0.2211, 0.3737]], "relaxed_in": "r²SCAN", "starting_structure": "a calculated one from the Alexandria database"}, "values": {"formation_energy_with_its_atom_put_in_its_element_eV": 5.99, "the_same_with_no_atom_moved_eV": 6.28, "element_as": "N₂ molecules", "change_of_net_moment_muB": 1.0}, "ground_state": {"method": "r²SCAN", "program": "dft", "energy_above_hull_meV_per_atom": 43, "magnetic_order": "none"}, "notes_on_the_results": {"notes": ["Relaxing moves the nearest atoms: 1 Si by 0.03 Å inwards; 2 Al by between 0.04 Å inwards and 0.09 Å outwards; 1 Mg by 0.10 Å inwards.", "The crystal's gap in r²SCAN is 3.81 eV, and the vacancy leaves 2.0 electrons in it, about 0.4 eV above the valence band, and 1.0 electrons in it, about 3.0 eV above the valence band.", "A learned potential (PET-OMat) gave DFT its first guess, and found no other low minimum by pushing the atoms around this vacancy."]}, "run_times": {"this_property": ["The learned potential PET-OMat, relaxations of a supercell with a vacancy (95 atoms, 1 defect position): 34 s on 16 vCPUs (Intel Xeon).", "r²SCAN relaxation in a fixed cell, 3 runs (8 k-points): from 25 s (96 atoms, 5 steps) to 2.1 min (95 atoms, spin-polarised, 7 steps) on 16 vCPUs (Intel Xeon), summing to 3.4 min.", "r²SCAN single point, 4 runs (95 atoms, spin-polarised): from 21 s to 55 s (both of those: 8 k-points) on 16 vCPUs, summing to 2.7 min.", "r²SCAN single point, 2 runs (8 atoms): 7 s (96 k-points) and 14 s (216 k-points) on 4 vCPUs (Intel Xeon).", "Together these used 1.8 vCPU-hours.", "Its runs, timed or not, include those on the perfect crystal, but not any shared ones behind its element's energy."]}}